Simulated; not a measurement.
{"formula": "BaSrAgSb", "space_group": "F-43m", "property": "refractive index and optical absorption", "method": {"name": "r²SCAN+rVV10 by independent particles, moved to HSE06's gap, without excitons, local fields, phonons or spin–orbit coupling", "program": "dft", "known_error": "In our tests on 54 crystals with direct gaps over 1.2 eV, it missed the refractive index measured below the gap by 3% on average, while Abbe numbers were about a quarter too high, and absorption near the edge was often only half the measured."}, "notes": ["The onsets share the error of HSE06's gap. In our tests on 80 compounds of Cu or Ag, HSE06 missed the measured gap by 0.35 eV on average, and was usually too narrow.", "Coordinates of k are in the reciprocal axes of the conventional cell."], "caution": "Some of these results are doubtful; see the notes after them.", "structure": {"cell": {"a": 8.082}, "sites": [["Ba", "4a", 0, 0, 0], ["Sr", "4b", 0.5, 0.5, 0.5], ["Ag", "4c", 0.25, 0.25, 0.25], ["Sb", "4d", 0.75, 0.75, 0.75]], "relaxed_in": "r²SCAN+rVV10", "starting_structure": "a calculated one from the Alexandria database"}, "values": {"refractive_index_at_long_wavelengths": 4.9, "electronic_permittivity": 24.0, "refractive_index_at_589_nm": 2.5, "abbe_number": null, "onset_of_direct_absorption_at_1_per_μm_eV": 0.87, "onset_above_band_gap_eV": 0.49, "onset_of_direct_absorption_at_10_per_μm_eV": 0.9, "direct_absorption_at_589_nm_per_μm": 29, "efficiency_of_an_ideal_solar_cell_0.5_μm_thick_by_direct_absorption_percent": 6.6}, "ground_state": {"method": "r²SCAN+rVV10", "program": "dft", "energy_above_hull_meV_per_atom": 82, "magnetic_order": "none"}, "notes_on_the_results": {"notes": ["Every transition is moved up by 0.10 eV, which makes the least direct gap 0.87 eV, as in HSE06. The band gap in HSE06 is 0.38 eV, and without phonons nothing is absorbed between the two.", "The transition across r²SCAN+rVV10's least direct gap, at a point near k = (0.41, 0.41, 0.39), is allowed: its Kane energy 2|p|²/m is 4.76 eV, as a mean over polarisations. That is summed over the 2 transitions within about 0.03 eV of the lowest.", "Up to 8 eV, the mean ε₂, smoothed by 0.1 eV, has peaks of 53 at 1.0 eV, 18 at 3.0 eV and 6.0 at 5.6 eV.", "Light of 589 nm lies above the direct gap, so the index there is the real part of a complex one, which we haven't tested and which can change fast with the wavelength. The index rises by 1.2388 from 656 to 486 nm, for an Abbe number of 1.2, which doesn't count, since the crystal absorbs at or near those wavelengths.", "Sunlight (AM1.5G) offers 67.1 mA/cm² above the band gap of 0.38 eV, of which a film 500 nm thick on a mirror, with no reflection at its front, absorbs 52.1 by direct transitions. With only the radiative loss of a perfect absorber with that gap, a film's efficiency would be 6.6%.", "Spin–orbit coupling, which is left out, narrows the least direct gap by 0.07 eV, and may move the onsets by as much.", "The remaining notes are on the crystal's structure and ground state.", "In r²SCAN+rVV10, a gap as narrow as this crystal's is often half the real one, or less."]}, "run_times": {"this_property": ["HSE06 single point with band energies (4 atoms, 5×5×5 k-mesh, bands at 1 k-point): 9 s on 16 vCPUs (AMD EPYC).", "r²SCAN+rVV10 single point with independent-particle optics (4 atoms, 6×6×6 k-mesh, 61 bands, k·p interpolation between the k-points): 18 s on 4 vCPUs (AMD EPYC).", "r²SCAN+rVV10 single point with independent-particle optics (4 atoms, 6×6×6 k-mesh, 1 k-point for the optics, 18 empty bands): 11 s on 4 vCPUs (AMD EPYC).", "Together these used 4.3 vCPU-minutes."]}}